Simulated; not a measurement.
{"formula": "K2CeSnSe4", "space_group": "P2/m", "property": "band gap", "method": {"name": "HSE06, without phonons or spin–orbit coupling", "program": "dft", "known_error": "In our tests HSE06 left no gap in two magnets that are measured to have one of about 1 eV or more."}, "notes": ["The calculation keeps the crystal's symmetry, so it could miss a gap that needs orbitals or charges to order, or atoms to pair.", "The remaining notes are on the crystal's structure and ground state.", "r²SCAN leaves the 4f electron of trivalent Ce at the Fermi level, which can make an insulator a metal. A partly filled 4f shell has several states in r²SCAN, and a calculation can end in one that is up to 0.1 eV per atom above the lowest.", "The ground state's two gaps alone don't show whether spin–orbit coupling has inverted the bands.", "r²SCAN+rVV10 can choose the wrong magnetic order, or give one to a crystal that really has none."], "caution": "Some of these results are doubtful; see the notes after them.", "values": {"band_gap_eV": 0.0, "sizes_of_the_largest_moments_within_atomic_spheres_μB": {"Ce": 0.99}}, "structure": {"cell": {"a": 7.504, "b": 4.285, "c": 7.819, "beta": 107.88}, "sites": [["K", "1a", 0, 0, 0], ["K", "1e", 0.5, 0.5, 0], ["Ce", "1f", 0, 0.5, 0.5], ["Sn", "1g", 0.5, 0, 0.5], ["Se", "2m", 0.2286, 0, 0.7075], ["Se", "2n", 0.2499, 0.5, 0.2918]], "relaxed_in": "r²SCAN+rVV10", "starting_structure": "a calculated one from the Alexandria database"}, "ground_state": {"method": "r²SCAN+rVV10", "program": "dft", "energy_above_hull_meV_per_atom": 43, "band_gap_eV": 0.26, "band_gap_with_spin_orbit_eV": 0.11, "magnetic_order": "antiferromagnetic", "kind_of_order_is_decided_in_this_method": false}, "notes_on_the_results": {"notes": ["HSE06 closes the semilocal gap, though in our runs on magnetic salts it nearly always widened so narrow a gap, so its electrons may have settled in another state.", "HSE06's state is the lower of two that were found with the d or f orbitals filled differently, by 26 meV per atom.", "The moments change markedly in HSE06: one on Ce is 0.99 μB, against 0.19 μB in r²SCAN+rVV10.", "The remaining notes are on the crystal's structure and ground state.", "The magnetic order is undecided, since the lowest states are too close to rank with confidence.", "The moments vanish in a run with spin–orbit coupling, so the magnetic order that is given may exist only without it.", "Its Ce comes out tetravalent, with no moment, which is doubtful in a compound without N, O, F or Cl: in our tests Ce was trivalent in all 30 such compounds that had a gap and a measured structure, though most of their formulas ask for that. So the real crystal, if it exists, may have moments on Ce, and then a narrower gap or none, whatever the method's usual error."]}, "run_times": {"this_property": ["HSE06 single point with band energies (16 atoms, 24 k-points, bands at 5 k-points, spin-polarised): 19 min on 16 vCPUs (Intel Xeon).", "HSE06 single point with band energies (16 atoms, 24 k-points, bands at 5 k-points, spin-polarised): 6.4 min on 32 vCPUs (Intel Xeon).", "PBEsol+U single point, 3 runs (16 atoms, 6 k-points, spin-polarised): 17 s to 1.9 min each on 4 vCPUs (Intel Xeon), summing to 3.0 min.", "PBEsol+U search for the lowest filling of the orbitals (16 atoms, 6 k-points, spin-polarised, light settings): 1.8 min on 4 vCPUs (Intel Xeon).", "Together these used 8.8 vCPU-hours."]}}